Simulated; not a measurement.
{"formula": "La2NiPaS5", "space_group": "Cmc2_1", "property": "orbital make-up of the electronic states", "method": {"name": "r²SCAN, with Löwdin's projections of the states", "program": "our DFT code", "known_error": "In our tests on 61 crystals, our DFT code and VASP agreed within 0.05 eV on a centre and 1 point on a share nine times in ten, but another choice of orbitals often changes a share by 10 to 60% of itself, and typically moves a centre by 0.1 eV, or by 0.3 for an early metal's d and 0.7 for a metal's p."}, "notes": ["Our DFT code projects the states on free atoms' orbitals, made orthogonal by Löwdin's method, and our own script averages over energy, so counts and shares are approximate.", "A shell's centre is the mean energy of the middle 80% of its filled states, over all its element's atoms, and its marks are the means around their 10% and 90% points. Its count includes its share of the bonds, so a formally empty shell has one too.", "Energies are from the Fermi level, and states are counted down to −12 eV, or −17 for La 5d, Pa 6d and S 3p. A shell may have gaps between its marks, so its centre is a mean and needn't be a level. Weight in a distant band can pull a mark far out, and the centre too.", "In reality the 5f states of Pa are much changed by spin–orbit coupling and by correlation, which are left out, so their figures are only a rough guide.", "Densities of states are of both spins, and are converged to about 5%, except beside narrow peaks and in dips. Those at the Fermi level are averaged over about 0.1 eV, so beside a steep edge they take in its tail.", "The rest of the states lies in shells that aren't named, such as most elements' outer s, or in no orbital, as between the atoms. Most metals' empty p shells aren't projected on, so their neighbours' counts and shares take in part of that weight.", "The d shells of La and Pa are wide enough to take in part of the neighbours' states, so their weight in the filled states and at the Fermi level can be too high.", "The f shell of La is empty in the free atom, so its count is mixed in from other states, and its weight in the filled states and at the Fermi level depends much on the projection.", "The remaining notes are on the crystal's structure and ground state.", "Few compounds of Pa have been made, so a missing competing phase is likelier than usual.", "A partly filled 5f shell has several states in r²SCAN, and a calculation can end in one that is up to 0.1 eV per atom above the lowest, with another gap and another ranking of the magnetic orders. In our tests, r²SCAN's volumes for metals with moments on uranium, plutonium or americium ran from 6% too small to 15% too large.", "The ground state's moments on protactinium are the spins alone, without the orbital moments that spin–orbit coupling brings. The real moments on protactinium, and their order, may be quite different, and in many such metals they vanish.", "DFT can miss strong correlation in the 5f bands of protactinium, so the real states at the Fermi level may be quite different.", "r²SCAN can give a metal moments that are too large, or that the real one lacks, and can choose the wrong order."], "caution": "The crystal's structure or ground state is in some doubt; see the notes after the results.", "values": {"filled_shells": {"La 5d": {"electrons_per_atom": 1.8, "centre_eV": null, "lower_mark_eV": null, "upper_mark_eV": -1.2}, "La 4f": {"electrons_per_atom": 0.2, "centre_eV": -2.65, "lower_mark_eV": -4.6, "upper_mark_eV": -0.5}, "Ni 3d": {"electrons_per_atom": 8.8, "centre_eV": -1.52, "lower_mark_eV": -4.0, "upper_mark_eV": -0.6}, "Pa 6d": {"electrons_per_atom": 2.8, "centre_eV": null, "lower_mark_eV": null, "upper_mark_eV": -0.8}, "Pa 5f": {"electrons_per_atom": 1.7, "centre_eV": -1.58, "lower_mark_eV": -4.3, "upper_mark_eV": -0.1}, "S 3p": {"electrons_per_atom": 4.5, "centre_eV": -4.07, "lower_mark_eV": -5.5, "upper_mark_eV": -2.5}}, "states_at_the_fermi_level_per_eV_per_atom": 0.14, "mean_states_per_eV_per_atom_in_ranges_from_the_fermi_level": {"−1.5 to 0 eV": 0.71, "−0.3 to 0 eV": 0.51, "0 to 0.3 eV": 0.097, "0 to 1.5 eV": 1.05}, "shares_at_the_fermi_level_percent": {"Pa 5f": 37, "Ni 3d": 24, "La 5d": 13, "S 3p": 11, "Pa 6d": 9, "La 4f": 3, "the rest": 3}, "states_at_the_fermi_level_per_eV_per_atom_of_its_element": {"La 5d": 0.079, "La 4f": 0.02, "Ni 3d": 0.3, "Pa 6d": 0.11, "Pa 5f": 0.46, "S 3p": 0.028}}, "structure": {"cell": {"a": 3.897, "b": 16.564, "c": 12.227}, "sites": [["La", "4a", 0, 0.1151, 0], ["La", "4a", 0, 0.1157, 0.3494], ["Ni", "4a", 0, 0.4416, 0.0708], ["Pa", "4a", 0, 0.1757, 0.6758], ["S", "4a", 0, 0.018, 0.6587], ["S", "4a", 0, 0.3039, 0.3358], ["S", "4a", 0, 0.3134, 0.0178], ["S", "4a", 0, 0.3414, 0.6737], ["S", "4a", 0, 0.4956, 0.4082]], "relaxed_in": "r²SCAN", "starting_structure": "a calculated one from the Alexandria database"}, "ground_state": {"method": "r²SCAN", "program": "our DFT code", "energy_above_hull_meV_per_atom": 81, "magnetic_order": "antiferromagnetic"}, "notes_on_the_results": {"notes": ["Part of La 5d lies far down, among the s bands, which pull its lower mark down to −12.0 eV, and can pull its centre too, which comes out at −4.63 eV, so neither is given as a value.", "Part of Pa 6d lies far down, among the s bands, which pull its lower mark down to −13.4 eV, and can pull its centre too, which comes out at −4.91 eV, so neither is given as a value.", "Within 1.5 eV of the Fermi level the density of states, per eV and atom and averaged over about 0.1 eV, is highest (1.98) at +1.00 eV. Within 1.5 eV of the Fermi level it is lowest (0.092) at +0.10 eV.", "The remaining notes are on the crystal's structure and ground state.", "The ground state's bands, in r²SCAN, touch or overlap only slightly, and that functional can close a real gap.", "Spin–orbit coupling takes the ground state's density of states at the Fermi level from 0.14 to 0.27 per eV per atom."]}, "run_times": {"this_property": ["Our DFT code, r²SCAN single point with density of states (18 atoms, 243 k-points, 1,734-point k-mesh for the density of states, spin-polarised): 24 min on 16 vCPUs (Intel Xeon)."]}}